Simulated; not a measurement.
{"formula": "AlPS4", "space_group": "P-42c", "property": "orbital make-up of the electronic states", "method": {"name": "r²SCAN+rVV10, with Löwdin's projections of the states", "program": "our DFT code", "known_error": "In our tests on 61 crystals, our DFT code and VASP agreed within 0.05 eV on a centre and 1 point on a share nine times in ten, but another choice of orbitals often changes a share by 10 to 60% of itself, and typically moves a centre by 0.1 eV, or by 0.3 for an early metal's d and 0.7 for a metal's p."}, "notes": ["Our DFT code projects the states on free atoms' orbitals, made orthogonal by Löwdin's method, and our own script averages over energy, so counts and shares are approximate.", "A shell's centre is the mean energy of the middle 80% of its filled states, over all its element's atoms, and its marks are the means around their 10% and 90% points. Its count includes its share of the bonds, so a formally empty shell has one too.", "Energies are from the valence-band top, and states are counted down to −17 eV. A shell may have gaps between its marks, so its centre is a mean and needn't be a level. Weight in a distant band can pull a mark far out, and the centre too.", "The shares of the highest filled and the lowest empty state are means over any states that are degenerate with them. Those within 0.3 eV can differ, since a flatter band nearby can outweigh that state.", "The remaining notes are on the crystal's structure and ground state.", "The gap in r²SCAN+rVV10 is typically 20 to 30% too narrow, by our tests."], "caution": "Some of these results are doubtful; see the notes after them.", "structure": {"cell": {"a": 5.678, "c": 8.968}, "sites": [["Al", "2a", 0, 0, 0.25], ["P", "2b", 0.5, 0, 0.25], ["S", "8n", 0.2042, 0.2764, 0.6235]], "relaxed_in": "r²SCAN+rVV10", "starting_structure": "a calculated one from the Materials Project"}, "values": {"filled_shells": {"Al 3p": {"electrons_per_atom": 1.6, "centre_eV": null, "lower_mark_eV": null, "upper_mark_eV": -1.7}, "P 3p": {"electrons_per_atom": 2.8, "centre_eV": null, "lower_mark_eV": null, "upper_mark_eV": -4.1}, "S 3p": {"electrons_per_atom": 4.5, "centre_eV": -2.49, "lower_mark_eV": -5.7, "upper_mark_eV": -0.6}}, "shares_within_0.3_eV_of_the_valence_band_top_percent": {"S 3p": 98, "the rest": 2}, "shares_within_0.3_eV_of_the_conduction_band_bottom_percent": {"S 3p": 53, "Al 3p": 5, "P 3p": 3, "the rest": 40}, "shares_of_the_highest_filled_state_percent": {"S 3p": 98, "the rest": 2}, "shares_of_the_lowest_empty_state_percent": {"S 3p": 58, "the rest": 42}}, "ground_state": {"method": "r²SCAN+rVV10", "program": "our DFT code", "energy_above_hull_meV_per_atom": 0, "magnetic_order": "none"}, "notes_on_the_results": {"notes": ["Part of Al 3p lies far down, among the s bands, which pull its lower mark down to −14.6 eV, and can pull its centre too, which comes out at −6.53 eV, so neither is given as a value.", "Part of P 3p lies far down, among the s bands, which pull its lower mark down to −13.3 eV, and can pull its centre too, which comes out at −7.49 eV, so neither is given as a value.", "The rest of the states lies in shells that aren't named, such as most elements' outer s, or in no orbital, as between the atoms. At the conduction-band bottom it is so large that the named shells are a poor description."]}, "run_times": {"this_property": ["Our DFT code, r²SCAN+rVV10 single point with density of states (12 atoms, 75 k-points, 700-point k-mesh for the density of states): 11 s on 16 vCPUs (AMD EPYC)."]}}